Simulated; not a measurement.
{"formula": "Mg5Rh6Si", "space_group": "Cmmm", "property": "band gap", "method": {"name": "HSE06, without phonons or spin–orbit coupling", "program": "dft", "known_error": "In our tests HSE06 closed several narrow gaps, of up to 0.3 eV, and an optical one of 0.75 eV. A zero can also be false where the real crystal has a lower symmetry."}, "values": {"band_gap_eV": 0.0}, "structure": {"cell": {"a": 4.318, "b": 12.912, "c": 6.119}, "sites": [["Mg", "2a", 0, 0, 0], ["Mg", "4i", 0, 0.3323, 0], ["Mg", "4j", 0, 0.3283, 0.5], ["Rh", "4l", 0, 0.5, 0.2685], ["Rh", "8n", 0, 0.1579, 0.2598], ["Si", "2d", 0, 0, 0.5]], "relaxed_in": "r²SCAN", "starting_structure": "a calculated one from the Alexandria database"}, "ground_state": {"method": "r²SCAN", "program": "dft", "energy_above_hull_meV_per_atom": 0, "band_gap_eV": 0.0, "magnetic_order": "none"}, "run_times": {"this_property": ["HSE06 single point with band energies (12 atoms, 135 k-points, bands at 12 k-points): 34 s on 16 vCPUs (AMD EPYC)."]}}